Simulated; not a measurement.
{"formula": "CaScSe2", "space_group": "P4/nmm", "property": "band gap", "method": {"name": "HSE06, without phonons or spin–orbit coupling", "program": "dft", "known_error": "In our tests HSE06 closed several narrow gaps, of up to 0.3 eV, and an optical one of 0.75 eV. A zero can also be false where the real crystal has a lower symmetry."}, "notes": ["The calculation keeps the crystal's symmetry, so it could miss a gap that needs orbitals or charges to order, or atoms to pair."], "structure": {"origin_choice": 2, "cell": {"a": 4.016, "c": 11.398}, "sites": [["Ca", "2c", 0.25, 0.25, 0.1285], ["Sc", "2c", 0.25, 0.25, 0.6165], ["Se", "2c", 0.25, 0.25, 0.3808], ["Se", "2c", 0.25, 0.25, 0.8652]], "relaxed_in": "r²SCAN", "starting_structure": "a calculated one from the Open Quantum Materials Database"}, "values": {"band_gap_eV": 0.0}, "ground_state": {"method": "r²SCAN", "program": "dft", "energy_above_hull_meV_per_atom": 66, "band_gap_eV": 0.0, "magnetic_order": "none"}, "run_times": {"this_property": ["HSE06 single point with band energies (8 atoms, 147 k-points, bands at 8 k-points): 21 s on 16 vCPUs (AMD EPYC)."]}}